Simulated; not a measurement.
{"formula": "SrIn(BF4)F2", "space_group": "P1", "property": "orbital make-up of the electronic states", "method": {"name": "r²SCAN+rVV10, with Löwdin's projections of the states", "program": "our DFT code", "known_error": "In our tests on 61 crystals, our DFT code and VASP agreed within 0.05 eV on a centre and 1 point on a share nine times in ten, but another choice of orbitals often changes a share by 10 to 60% of itself, and typically moves a centre by 0.1 eV, or by 0.3 for an early metal's d and 0.7 for a metal's p."}, "notes": ["Our DFT code projects the states on free atoms' orbitals, made orthogonal by Löwdin's method, and our own script averages over energy, so counts and shares are approximate.", "A shell's centre is the mean energy of the middle 80% of its filled states, over all its element's atoms, and its marks are the means around their 10% and 90% points. Its count includes its share of the bonds, so a formally empty shell has one too.", "What a shell has below the lowest energy that is counted, as in the 2s bands of N, O and F, is left out, so its count can be short.", "Energies are from the valence-band top, and states are counted down to −12 eV, or −17 for In 5s. A shell may have gaps between its marks, so its centre is a mean and needn't be a level. Weight in a distant band can pull a mark far out, and the centre too.", "The shares of the highest filled and the lowest empty state are means over any states that are degenerate with them. Those within 0.3 eV can differ, since a flatter band nearby can outweigh that state.", "The rest of the states lies in shells that aren't named, such as most elements' outer s, or in no orbital, as between the atoms. Most metals' empty p shells aren't projected on, so their neighbours' counts and shares take in part of that weight.", "The empty d shell of Sr is projected on for the shares, and not for the counts.", "The d shell of Sr is wide enough to take in part of the neighbours' states, so its weight in the filled states can be too high.", "These states are calculated without spin–orbit coupling, which would split In 5p.", "The remaining notes are on the crystal's structure and ground state.", "The gap of a halide in r²SCAN+rVV10 is typically 25 to 35% too narrow, by our tests."], "caution": "The crystal's structure or ground state is in some doubt; see the notes after the results.", "structure": {"cell": {"a": 4.458, "b": 4.981, "c": 7.301, "alpha": 77.49, "beta": 75.35, "gamma": 77.27}, "sites": [["Sr", "1a", 0, 0, 0], ["In", "1a", 0.6088, 0.6736, 0.6306], ["B", "1a", 0.2712, 0.3758, 0.2059], ["F", "1a", 0.1149, 0.6022, 0.296], ["F", "1a", 0.2186, 0.4452, 0.0139], ["F", "1a", 0.154, 0.1328, 0.2919], ["F", "1a", 0.5691, 0.8795, 0.9138], ["F", "1a", 0.5938, 0.3318, 0.1966], ["F", "1a", 0.9627, 0.3489, 0.7319]], "relaxed_in": "r²SCAN+rVV10", "starting_structure": "a calculated one from the Alexandria database"}, "values": {"filled_shells": {"In 5s": {"electrons_per_atom": 1.8, "centre_eV": -1.17, "lower_mark_eV": -4.8, "upper_mark_eV": -0.1}, "In 5p": {"electrons_per_atom": 0.5, "centre_eV": -2.56, "lower_mark_eV": -5.9, "upper_mark_eV": -0.1}, "B 2p": {"electrons_per_atom": 0.8, "centre_eV": -7.97, "lower_mark_eV": -8.2, "upper_mark_eV": -7.0}, "F 2p": {"electrons_per_atom": 5.6, "centre_eV": -4.89, "lower_mark_eV": -8.2, "upper_mark_eV": -3.0}}, "shares_within_0.3_eV_of_the_valence_band_top_percent": {"In 5s": 63, "F 2p": 20, "In 5p": 11, "Sr 4d": 4, "the rest": 2}, "shares_within_0.3_eV_of_the_conduction_band_bottom_percent": {"In 5p": 76, "Sr 4d": 8, "F 2p": 6, "In 5s": 1, "the rest": 7}, "shares_of_the_highest_filled_state_percent": {"In 5s": 65, "F 2p": 20, "In 5p": 10, "Sr 4d": 3, "the rest": 1}, "shares_of_the_lowest_empty_state_percent": {"In 5p": 68, "Sr 4d": 14, "F 2p": 5, "In 5s": 2, "the rest": 11}}, "ground_state": {"method": "r²SCAN+rVV10", "program": "our DFT code", "energy_above_hull_meV_per_atom": 127, "magnetic_order": "none"}, "notes_on_the_results": {"notes": ["The remaining notes are on the crystal's structure and ground state.", "The crystal's relaxation moved far from the starting structure."]}, "run_times": {"this_property": ["Our DFT code, r²SCAN+rVV10 single point with density of states, 2 runs (9 atoms, 144 k-points, 1,248-point k-mesh for the density of states): 38 to 47 s each on 16 vCPUs (AMD EPYC).", "Of these, the runs added for the analysis of the shells (methods run: r²SCAN+rVV10) used 10 vCPU-minutes.", "Of these, the runs added for the analysis of the band edges (methods run: r²SCAN+rVV10) used 13 vCPU-minutes.", "A calculation may also rest on runs that weren't added for it."]}}